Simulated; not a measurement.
{"formula": "SrMg8Ag4", "space_group": "I4/mmm", "property": "electric field gradients and quadrupole couplings", "method": {"name": "r²SCAN", "program": "dft", "known_error": "In our tests on 74 crystals, 83 quadrupole couplings of various elements lay typically 10% from the measured ones, and within 25% four times in five, though small ones can be far off."}, "notes": ["The gradients are for atoms at rest. Vzz is the tensor's principal value of largest size. A coupling is the size of eQVzz/h, for the isotope's tabulated quadrupole moment Q (Stone, IAEA, INDC(NDS)-0833, 2021). A site's number counts its element's sites in the structure's order."], "caution": "Some of these results are doubtful; see the notes after them.", "structure": {"cell": {"a": 9.924, "c": 5.686}, "sites": [["Sr", "2a", 0, 0, 0], ["Mg", "8i", 0.3474, 0, 0], ["Mg", "8j", 0.2791, 0.5, 0], ["Ag", "8f", 0.25, 0.25, 0.25]], "relaxed_in": "r²SCAN", "starting_structure": "a calculated one from the Alexandria database"}, "values": {"sites": {"Sr": {"Vzz_1e21_V_per_m2": 0.63, "asymmetry": 0.0, "isotope": "87Sr", "quadrupole_coupling_size_MHz": 4.67, "highest_NQR_line_MHz": 0.779}, "Mg1": {"Vzz_1e21_V_per_m2": -0.66, "asymmetry": 0.82, "Vzz_axis": "at right angles to c", "isotope": "25Mg", "quadrupole_coupling_size_MHz": 3.17, "highest_NQR_line_MHz": 0.863}, "Mg2": {"Vzz_1e21_V_per_m2": -1.11, "asymmetry": 0.59, "Vzz_axis": "at right angles to c", "isotope": "25Mg", "quadrupole_coupling_size_MHz": 5.36, "highest_NQR_line_MHz": 1.52}, "Ag": {"Vzz_1e21_V_per_m2": -3.93, "asymmetry": 0.51}}}, "ground_state": {"method": "r²SCAN", "program": "dft", "energy_above_hull_meV_per_atom": 23, "magnetic_order": "none"}, "notes_on_the_results": {"notes": ["At Sr and Ag, a coarser mesh of k-points may change the gradient by up to a quarter, or by 0.04 × 10²¹ V/m² where it is small.", "Where the asymmetry is near 1, Vzz's sign and axis say little."]}, "run_times": {"this_property": ["r²SCAN single point with electric field gradients (13 atoms, 768 k-points): 12 s on 16 vCPUs (AMD EPYC).", "r²SCAN single point with electric field gradients (13 atoms, 320 k-points): 25 s on 4 vCPUs (AMD EPYC).", "Together these used 4.9 vCPU-minutes."]}}